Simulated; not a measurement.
{"capacitor": "A film of tetragonal (P4mm) PbTiO₃ (001), 17 cation planes thick, ending in PbO, at the polar bulk's lattice, between Ru-ended RuAl(001) electrodes", "model": "It's a periodic stack at 0 K, which starts as one domain with abrupt, coherent interfaces, though the search may move their outermost anions. One slab of the electrode joins the film's top to the next image's bottom, which shorts the capacitor. The cell's area is 15.0 Å², each plane has 1 of the film's cations, and the electrodes are strained onto it. All but three planes at each face of the film move sideways as one, so in its middle the octahedra can't tilt, nor the film polarise in its plane. Each electrode is centred on the fourfold axis of a simple perovskite's cell, and the stack is held to whatever symmetry it has.", "method": "Plane-wave PAW DFT in VASP 6.6.1 at 520 eV, with 6 irreducible k-points, Gaussian smearing of 0.15 eV and no spin. For each face the learned potential PET-MAD proposed structures, from the registries that keep a simple perovskite's fourfold axis, at one orientation of the electrode. Where it found several low ones, they were ranked by three DFT steps each, in a film of 9 cation planes whose middle was held as in the bulk. The whole stack's atoms and its third cell vector were then relaxed in r²SCAN+rVV10, with PET-MAD proposing the steps. Every other method is a single point on that structure. A barrier is the distance from the Fermi level to the film's band edge, extrapolated to its outermost cations along the straight line of the electrostatic potential at its middle's atoms, whose slope is the field. In a polar (001) fluorite that line is fitted with a tail from each face, which falls to 31% a plane, so its field is the one that the middle would have without the faces' distortions. r²SCAN+rVV10's edges are those of a crystal that repeats the film's middle, on a Γ-centred mesh and without spin–orbit coupling. Each other method's edges are those, moved by its difference from r²SCAN+rVV10 in the bulk. r²SCAN+rVV10, PBEsol, LDA and RPBE, whose gaps are too small, are each self-consistent in the whole stack, as is TASK, whose gap is wider. The values with HSE06's edges keep r²SCAN+rVV10's potential and Fermi level in the stack. HSE06's shift of the bulk's edges is calculated with the PAW file Pb_d, and everything else with Pb_d_GW. The polarisation is the Berry phase of the crystal that repeats the middle, and the displacement field adds the electrons' response to the film's field, by PBEsol's optical permittivity. A layer's offset is null where it lacks a fifth or more of the bulk's anions. A contact is a pair within 1.2 times the sum of its covalent radii, and isn't a bond where anions lie between two metals.", "known_errors": "These ideal interfaces miss our marks against measured ones, which are rough, oxidised and full of defects. Our 52 barriers with HSE06's edges are a mean of 0.6 eV (28%) off, counting three that we couldn't calculate as wholly wrong, and their changes between electrodes 0.47 eV (94%), with 71% of signs right. In GaN the Fermi level always came out too near the valence band, by up to 1.2 eV. In our own tests, HSE06 in the whole stack differed from its edges alone by a mean of 0.15 eV, and by up to 0.7 (25%). An electrode twice as thick moved two stacks' barriers by up to 0.07 eV (3%), and Quantum ESPRESSO matched VASP's PBEsol barriers to a mean of 0.01 eV (under 1%). The barriers' changes on switching also miss our mark. Eight are a mean of 0.7 eV (130%) from measured ones, which is worse than guessing no change. SrRuO₃'s screening length on BaTiO₃ is 2.1 and 3.4 times two measured ones. An electrode twice as thick moved two stacks' changes by 0.05 eV (14 and 10%). Faces of nearly the same energy can have very different barriers, and the search can miss a lower one. Between HfO₂, Hf₀.₅Zr₀.₅O₂ and ZrO₂ on one electrode, beyond the usual shift between those films, 30% of the barriers differed by over 0.25 eV (14% of their mean), and the worst by 2.5 eV, which can reverse the change on switching. So such a difference may come from the face that was found, and not from the film or electrode.", "numerical_checks": "The relaxation took 13 DFT points, and left a largest force of 0.019 eV/Å. A single point with spin ended with moments of up to 1.72 µB, on Ru, and an energy 0.202 eV a cell lower. A finer k-mesh moves PBEsol's barriers by up to 0.009 eV (0.6% of its gap), and the voltage across the film from 0.131 to 0.149 V (by 14%). Spin moves r²SCAN+rVV10's barriers by up to 0.019 eV (0.9% of its gap), and the voltage across the film from 0.189 to 0.219 V (by 16%).", "doubts": ["The electrode is strained by up to 8.0%.", "Some of these results are doubtful; see the notes after them."], "the_film's_bulk": {"lattice": "stress-free", "atoms_in_its_cell": 5, "that_cell's_r²SCAN+rVV10_edges_A": [3.879, 3.879, 4.179], "angles_deg": [90.0, 90.0, 90.0], "gaps_eV": {"r²SCAN+rVV10": 2.04, "PBEsol": 1.7, "LDA": 1.64, "RPBE": 1.78, "TASK": 2.55, "HSE06": 2.94}, "the_polar_phase's_r²SCAN+rVV10_polarisation_across_the_film_uC_per_cm2": 91.8, "its_PBEsol_optical_permittivity": 6.77}, "the_electrodes": {"crystal": "CsCl-type RuAl", "face": "Ru-ended RuAl(001)", "r²SCAN+rVV10_bulk_a_b_c_A": [2.981, 2.981, 2.981], "principal_strains_to_fit_the_film_percent": [-8.0, -8.0], "atomic_planes": 7, "atoms_in_its_first_plane": {"Ru": 2}}, "on_switching": {"about": "The downward state is the upward one inverted. Each electrode keeps one registry in both polarities, but its bonding can change. The effective screening length is ε₀ times the barrier's change over the displacement field's, and is negative where that bonding outweighs the imperfect screening.", "either_electrode": {"electron_barrier_with_the_polarisation_pointing_away_less_towards_it_eV": {"r²SCAN+rVV10": -0.19, "PBEsol": -0.13, "LDA": -0.11, "RPBE": -0.12, "TASK": -0.18, "the_methods_agree_in_sign": "yes", "PBEsol_on_a_finer_k-mesh": -0.15, "r²SCAN+rVV10_with_spin": -0.22}, "r²SCAN+rVV10_effective_screening_length_A": -0.009}}, "polarised_upwards": {"outcome": "It stays polar, with 104% of the bulk's polarisation across its middle.", "between_the_outermost_cation_planes_A": 33.6, "barriers_at_the_bottom_and_top_eV": {"HSE06's edges on r²SCAN+rVV10's line-up": {"for_electrons": [0.92, 1.11], "for_holes": [2.03, 1.84]}, "r²SCAN+rVV10": {"for_electrons": [0.4, 0.59], "for_holes": [1.66, 1.47]}, "PBEsol": {"for_electrons": [0.32, 0.45], "for_holes": [1.39, 1.26]}, "LDA": {"for_electrons": [0.28, 0.39], "for_holes": [1.38, 1.27]}, "RPBE": {"for_electrons": [0.34, 0.46], "for_holes": [1.45, 1.34]}, "TASK": {"for_electrons": [0.51, 0.69], "for_holes": [2.06, 1.87]}, "PBEsol_on_a_finer_k-mesh": {"for_electrons": [0.31, 0.46], "for_holes": [1.4, 1.25]}, "r²SCAN+rVV10_with_spin": {"for_electrons": [0.39, 0.61], "for_holes": [1.67, 1.45]}}, "upward_field_in_the_film_MV_per_cm": {"r²SCAN+rVV10": 0.6, "PBEsol": 0.4, "LDA": 0.3, "RPBE": 0.4, "TASK": 0.5}, "r²SCAN+rVV10_in_the_middle": {"upward_polarisation_of_its_structure_at_no_field_uC_per_cm2": 95.3, "upward_displacement_field_uC_per_cm2": 95.6, "strain_across_the_film_percent": 0.6}, "r²SCAN+rVV10_cation_planes_from_the_bottom": {"height_A": [0.0, 1.91, 4.18, 6.12, 8.38, 10.32, 12.58, 14.52, 16.79, 18.73, 20.99, 22.93, 25.19, 27.13, 29.4, 31.35, 33.6], "cations'_offset_above_their_layer's_anions_A": [0.49, 0.35, 0.5, 0.36, 0.5, 0.36, 0.5, 0.36, 0.5, 0.36, 0.5, 0.36, 0.5, 0.36, 0.5, 0.37, 0.47], "that_offset_in_the_bulk_A": [0.47, 0.34, 0.47, 0.34, 0.47, 0.34, 0.47, 0.34, 0.47, 0.34, 0.47, 0.34, 0.47, 0.34, 0.47, 0.34, 0.47], "states_at_the_Fermi_level_per_eV_and_cation": [0.047, 0.031, 0.0022, 0.00067, 4.1e-05, 1.5e-05, 1.3e-06, 1.1e-06, 1.6e-07, 2e-06, 3.9e-06, 4.2e-05, 0.00013, 0.0013, 0.0074, 0.03, 0.23], "cations'_mean_Bader_charge_e": [1.35, 2.28, 1.42, 2.28, 1.42, 2.28, 1.42, 2.28, 1.42, 2.28, 1.42, 2.28, 1.42, 2.28, 1.42, 2.28, 0.98]}, "r²SCAN+rVV10_interfaces": {"bottom": {"outermost_cations_to_the_electrode's_first_plane_A": 2.54, "that_plane's_buckling_A": 0.38, "outermost_non-metals'_heights_beyond_those_cations_A": {"O": [0.49]}, "contacts_from_the_film_to_the_electrode": [{"pair": "O–Ru", "per_nm2": 6.6, "shortest_and_mean_A": [1.86, 1.86]}, {"pair": "Pb–Ru", "per_nm2": 6.6, "shortest_and_mean_A": [2.73, 2.73]}], "Bader_charge_of_the_electrode's_nearer_half_e_per_nm2": 2.19, "outermost_non-metals'_mean_Bader_charges_e": {"O": -1.07}, "search": "PET-MAD relaxed 4 structures, and DFT tried 2. In J/m² over the chosen one, as the mean of both polarities, they had 0.00, 0.46 in r²SCAN+rVV10, roughly, and 0.00, 0.22 on PET-MAD."}, "top": {"outermost_cations_to_the_electrode's_first_plane_A": 2.6, "that_plane's_buckling_A": 0.14, "outermost_non-metals'_heights_beyond_those_cations_A": {"O": [-0.47]}, "contacts_from_the_film_to_the_electrode": [{"pair": "Pb–Ru", "per_nm2": 6.6, "shortest_and_mean_A": [2.67, 2.67]}], "Bader_charge_of_the_electrode's_nearer_half_e_per_nm2": -1.39, "outermost_non-metals'_mean_Bader_charges_e": {"O": -1.16}, "search": "PET-MAD relaxed 4 structures, and DFT tried 2. In J/m² over the chosen one, as the mean of both polarities, they had 0.00, 0.46 in r²SCAN+rVV10, roughly, and 0.00, 0.22 on PET-MAD."}}, "r²SCAN+rVV10_structure": {"formula": "Pb9O25Ti8Ru8Al6", "cell_A": [[3.879, 0.0, 0.0], [0.0, 3.879, 0.0], [0.0, 0.0, 48.646]], "atoms_x_y_z_A": "Ru 1.94 1.94 -5.85; Ru 0.00 0.00 -5.82; Al 0.00 1.94 -4.21; Al 1.94 0.00 -4.21; Ru 0.00 0.00 -2.73; Ru 1.94 1.94 -2.35; O 1.94 1.94 -0.49; Pb 0.00 0.00 0.00; O 1.94 0.00 1.57; O 0.00 1.94 1.57; Ti 1.94 1.94 1.91; O 1.94 1.94 3.68; Pb 0.00 0.00 4.18; O 1.94 0.00 5.76; O 0.00 1.94 5.76; Ti 1.94 1.94 6.12; O 1.94 1.94 7.88; Pb 0.00 0.00 8.38; O 1.94 0.00 9.97; O 0.00 1.94 9.97; Ti 1.94 1.94 10.32; O 1.94 1.94 12.09; Pb 0.00 0.00 12.58; O 1.94 0.00 14.17; O 0.00 1.94 14.17; Ti 1.94 1.94 14.52; O 1.94 1.94 16.29; Pb 0.00 0.00 16.79; O 1.94 0.00 18.38; O 0.00 1.94 18.38; Ti 1.94 1.94 18.73; O 1.94 1.94 20.49; Pb 0.00 0.00 20.99; O 1.94 0.00 22.58; O 0.00 1.94 22.58; Ti 1.94 1.94 22.93; O 1.94 1.94 24.69; Pb 0.00 0.00 25.19; O 1.94 0.00 26.78; O 0.00 1.94 26.78; Ti 1.94 1.94 27.13; O 1.94 1.94 28.90; Pb 0.00 0.00 29.40; O 1.94 0.00 30.98; O 0.00 1.94 30.98; Ti 1.94 1.94 31.35; O 1.94 1.94 33.13; Pb 0.00 0.00 33.60; Ru 1.94 1.94 36.12; Ru 0.00 0.00 36.27; Al 0.00 1.94 37.86; Al 1.94 0.00 37.86; Ru 0.00 0.00 39.53; Ru 1.94 1.94 39.55; Al 0.00 1.94 41.17; Al 1.94 0.00 41.17"}}, "notes_on_the_results": {"doubts": ["In this stack, in LDA a band edge at a face is within 0.3 eV of the Fermi level or past it, which may pin that method there."]}, "run_times": ["r²SCAN+rVV10 relaxation of the film's bulk crystal in VASP (5 atoms): 538 s on 32 vCPUs (AMD EPYC).", "r²SCAN+rVV10, PBEsol, LDA, RPBE, TASK band edges of the film's bulk crystal in VASP (5 atoms): 48 s on 32 vCPUs (AMD EPYC).", "r²SCAN+rVV10, HSE06 band edges of the film's bulk crystal in VASP (5 atoms): 689 s on 32 vCPUs (AMD EPYC).", "r²SCAN+rVV10 Berry phases and PBEsol optical permittivity of the film's bulk crystal in VASP (5 atoms): 880 s on 32 vCPUs (AMD EPYC).", "r²SCAN+rVV10 relaxation of an electrode's bulk crystal in VASP (2 atoms): 301 s on 16 vCPUs (AMD EPYC).", "search for an interface's structure with the learned potential PET-MAD, 2 runs (31 atoms): 24 to 25 s each on 8 vCPUs (AMD EPYC, Intel Xeon).", "first relaxation of a capacitor with the learned potential PET-MAD, 3 runs (36 to 56 atoms): 22 to 27 s each on 8 vCPUs (AMD EPYC).", "r²SCAN+rVV10 relaxation of a capacitor in VASP, with steps from PET-MAD, 4 runs (36 to 56 atoms): 490 to 3,153 s each on 32 vCPUs (AMD EPYC, Intel Xeon).", "r²SCAN+rVV10 single point of a capacitor in VASP, with Bader charges by critic2 (56 atoms): 355 s on 32 vCPUs (AMD EPYC).", "PBEsol, LDA, RPBE single points of a capacitor in VASP (56 atoms): 342 s on 32 vCPUs (AMD EPYC).", "PBEsol single point of a capacitor in VASP (56 atoms): 368 s on 32 vCPUs (AMD EPYC).", "r²SCAN+rVV10 single point of a capacitor with spin in VASP (56 atoms): 1,302 s on 32 vCPUs (AMD EPYC).", "TASK single point of a capacitor in VASP (56 atoms): 388 s on 32 vCPUs (AMD EPYC).", "r²SCAN+rVV10 band edges and Berry phase of a crystal that repeats the film's middle in VASP (5 atoms): 196 s on 32 vCPUs (AMD EPYC)."]}